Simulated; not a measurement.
{"formula": "Ti2Ge3", "space_group": "Cmce", "property": "relaxed structure and formation energy", "method": {"name": "r²SCAN", "program": "dft", "known_error": "On alloys and other crystals with few anions or none in our tests, it missed measured formation enthalpies by 0.05 eV per atom and volumes by 1.5% on average. Its competing phases and elements may have used any of our builds. Put on one zero, their energies agreed within 0.13 meV per atom in nine of ten, but about one magnetic run in fifty ended in another state."}, "notes": ["A learned potential took the relaxation's first steps, and DFT finished it. No distortion of lower symmetry was looked for, except any that an order of spins or orbitals brings, so the crystal may be unstable against one.", "The hull is built from a list of measured and predicted phases of these elements, in the same method. Most of those were relaxed by a learned potential and then loosely by DFT, which in a few left the potential's cell as it was.", "In our tests the cohesive energies of 22 transition metals missed by 0.4 eV per atom on average, and a compound carries its elements' errors in proportion.", "The states at the Fermi level are averaged over about 0.1 eV.", "A label such as Ti1 counts that element's sites, in the structure's order.", "The formation energy is relative to ω-Ti (lower in r²SCAN than its usual form) and diamond Ge.", "Our list of phases has no other structure of this formula, so none was compared."], "structure": {"cell": {"a": 5.503, "b": 18.585, "c": 6.561}, "sites": [["Ti", "8e", 0.25, 0.1676, 0.25], ["Ti", "8f", 0, 0.0783, 0.5644], ["Ge", "8e", 0.25, 0.0255, 0.25], ["Ge", "8f", 0, 0.1224, 0.9326], ["Ge", "8f", 0, 0.2239, 0.5723]], "relaxed_in": "r²SCAN", "before_relaxation": {"source": "a calculated one from the Open Quantum Materials Database", "space_group": "Cmce", "cell": {"a": 5.527, "b": 18.661, "c": 6.589}, "sites": [["Ti", "8e", 0.25, 0.167, 0.25], ["Ti", "8f", 0, 0.0788, 0.5616], ["Ge", "8e", 0.25, 0.0245, 0.25], ["Ge", "8f", 0, 0.1224, 0.9314], ["Ge", "8f", 0, 0.224, 0.5733]]}}, "values": {"formation_energy_eV_per_atom": -0.406, "energy_above_hull_meV_per_atom": 124, "cohesive_energy_eV_per_atom": 4.61, "band_gap_eV": 0.0, "states_at_fermi_level_per_eV_per_atom": 0.43, "unenhanced_sommerfeld_coefficient_mJ_per_K2_per_mol_of_atoms": 1.02, "density_g_per_cm3": 6.21, "volume_Å3_per_atom": 16.77, "magnetic_order": "none", "dimensions_of_bonding": 3, "is_polar": false, "nearest_neighbours_Å": {"Ti–Ge": 2.55}, "neighbours": {"Ti1": "7 Ge at 2.63 to 2.73 Å and 4 Ti (2 at 2.75 and 2 at 2.98 Å)", "Ti2": "8 Ge at 2.55 to 2.87 Å and 3 Ti (2 at 2.98 and 1 at 3.03 Å)", "Ge1": "5 Ti (1 at 2.64, 2 at 2.66 and 2 at 2.67 Å) and 4 Ge (2 at 2.75 and 2 at 3.08 Å)", "Ge2": "5 Ti (1 at 2.55, 2 at 2.63 and 2 at 2.87 Å) and 4 Ge (1 at 3.00, 1 at 3.02 and 2 at 3.08 Å)", "Ge3": "5 Ti (3 at 2.71 and 2 at 2.73 Å) and 4 Ge (1 at 3.00, 1 at 3.02 and 2 at 3.07 Å)"}, "lowest_mixture_of_other_formulas": [{"formula": "Ti5Ge4", "space_group": "Pnma", "share_of_atoms": 0.72, "formation_energy_eV_per_atom": -0.737, "structure_is_from": "the Materials Project"}, {"formula": "Ge", "share_of_atoms": 0.28}], "energy_above_that_mixture_meV_per_atom": 124}, "notes_on_the_results": {"notes": ["No lower state came from starting with parallel or opposed spins."]}, "run_times": {"relaxation_and_ground_state": ["The learned potential PET-MAD, first guess at the structure, which DFT may not use (20 atoms): 13 s on 4 vCPUs (AMD EPYC).", "r²SCAN single point, 7 runs (20 atoms): from 16 s (144 k-points, light settings) to 3.1 min (270 k-points) on 4 vCPUs, summing to 11 min.", "r²SCAN single point (20 atoms, 144 k-points, spin-polarised, light settings): 14 s on 16 vCPUs (Intel Xeon).", "r²SCAN single point, 3 runs (spin-polarised, light settings): from 3 s (20 atoms, 144 k-points) to 5 s (40 atoms, 72 k-points) on one H100 GPU, summing to 12 s.", "r²SCAN relaxation (20 atoms, 144 k-points, 8 steps): 72 s on 4 vCPUs (Intel Xeon Platinum 8488C).", "r²SCAN single point with band energies (20 atoms, 144 k-points, bands at 125 k-points): 3 s on one H100 GPU.", "Together these used 53 vCPU-minutes and 15 s of an H100."]}}